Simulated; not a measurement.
{"formula": "AgAsOSe", "space_group": "P2_1", "property": "refractive index and optical absorption", "method": {"name": "r²SCAN by independent particles, moved to HSE06's gap, without excitons, local fields, phonons or spin–orbit coupling", "program": "dft", "known_error": "In our tests on 54 crystals with direct gaps over 1.2 eV, it missed the refractive index measured below the gap by 3% on average, while Abbe numbers were about a quarter too high, and absorption near the edge was often only half the measured."}, "notes": ["The onsets share the error of HSE06's gap. In our tests on 80 compounds of Cu or Ag, HSE06 missed the measured gap by 0.35 eV on average, and was usually too narrow.", "Coordinates of k are in the reciprocal axes of the conventional cell.", "The remaining notes are on the crystal's structure and ground state.", "r²SCAN puts Cu's and Ag's filled d levels too high, so such a compound's gap is typically 0.6 to 1.1 eV too narrow, and can close."], "caution": "The crystal's structure or ground state is in some doubt; see the notes after the results.", "structure": {"cell": {"a": 7.01, "b": 4.649, "c": 10.402, "beta": 85.66}, "sites": [["Ag", "2a", 0.0562, 0, 0.1519], ["Ag", "2a", 0.3672, 0.7095, 0.9792], ["As", "2a", 0.1462, 0.3317, 0.4536], ["As", "2a", 0.3756, 0.0815, 0.6857], ["O", "2a", 0.0808, 0.9606, 0.4734], ["O", "2a", 0.2772, 0.3701, 0.5947], ["Se", "2a", 0.1096, 0.9991, 0.8473], ["Se", "2a", 0.4339, 0.9205, 0.1997]], "relaxed_in": "r²SCAN", "starting_structure": "a calculated one from the Open Quantum Materials Database"}, "values": {"refractive_index_at_long_wavelengths": 2.55, "electronic_permittivity": 6.52, "refractive_index_at_589_nm": 2.91, "refractive_index_at_589_nm_by_polarisation": {"nearly perpendicular to the ab plane": 2.75, "along b": 2.89, "at 10° from a": 3.08}, "birefringence_at_long_wavelengths": 0.146, "birefringence_at_589_nm": 0.336, "abbe_number": null, "onset_of_direct_absorption_at_1_per_μm_eV": 2.2, "onset_above_band_gap_eV": 0.08, "onset_of_direct_absorption_at_10_per_μm_eV": 2.78, "direct_absorption_at_589_nm_per_μm": 0, "efficiency_of_an_ideal_solar_cell_0.5_μm_thick_by_direct_absorption_percent": 18.3}, "ground_state": {"method": "r²SCAN", "program": "dft", "energy_above_hull_meV_per_atom": 60, "magnetic_order": "none"}, "notes_on_the_results": {"notes": ["Every transition is moved up by 0.58 eV, which makes the least direct gap 2.11 eV, as in HSE06. That is also its band gap.", "The transition across r²SCAN's least direct gap, at the zone-boundary point k = (0, 0, 0.5), is weak: its Kane energy 2|p|²/m is 0.45 eV, as a mean over polarisations. The first transition at that point whose mean Kane energy is 1 eV or more lies 0.14 eV higher.", "Some polarisation reaches 1 per μm at 2.13 eV, and at 2.40 eV all of them do, a spread of 0.26 eV. The first polarisation lies along b and the last nearly perpendicular to the ab plane, 90° apart.", "Up to 9 eV, the mean ε₂, smoothed by 0.1 eV, has a peak of 7.8 at 4.7 eV.", "The mean index rises by 0.2183 from 656 to 486 nm, for an Abbe number of 8.8, which doesn't count, since the crystal absorbs at or near those wavelengths.", "Sunlight (AM1.5G) offers 12.2 mA/cm² above the band gap of 2.11 eV, of which a film 500 nm thick on a mirror, with no reflection at its front, absorbs 11.0. With only the radiative loss of a perfect absorber with that gap, a film's efficiency would be 18.3%.", "The remaining notes are on the crystal's structure and ground state.", "The crystal's relaxation moved far from the starting structure."]}, "run_times": {"this_property": ["HSE06 single point with band energies (16 atoms, 32 k-points, bands at 3 k-points): 42 s on 16 vCPUs (AMD EPYC).", "r²SCAN single point with independent-particle optics (16 atoms, 48 k-points, 24-point k-mesh for the optics, 177 bands, k·p interpolation between the k-points): 97 s on 4 vCPUs (AMD EPYC).", "r²SCAN single point with independent-particle optics (16 atoms, 48 k-points, 1 k-point for the optics, 27 empty bands): 47 s on 4 vCPUs (AMD EPYC).", "Together these used 21 vCPU-minutes."]}}